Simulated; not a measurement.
{"formula": "Sc6Ru5Sn", "space_group": "Immm", "property": "Bader charges", "method": {"name": "r²SCAN, with Bader's analysis of the density", "program": "our DFT code", "known_error": "In our tests on over 100 crystals, our DFT code's and VASP's mean charges of an element differed by 0.01 e in the median, and by about 0.3 e at most, in perchlorates, where our DFT code's match a calculation with all the electrons."}, "notes": ["Sites are numbered by element in the order of the structure's list, and are given only where an element's atoms differ by 0.05 e or more.", "A Bader charge is not an oxidation state: in a salt it's usually smaller, and in an alloy it also counts how the atoms share the space.", "Our own script averages the atoms' charges, and gives any maximum of the density on a bond between two like atoms of a non-metal or metalloid to those atoms.", "Electrons between the atoms, as in an electride, count as an atom's unless the density has a maximum there.", "The values leave out spin–orbit coupling."], "values": {"mean_charges_e": {"Sc": 1.49, "Ru": -1.57, "Sn": -1.06}, "charges_of_unlike_sites_e": {"Ru1": -1.6, "Ru2": -1.59, "Ru3": -1.54}, "mean_basin_volumes_Å3": {"Sc": 10.3, "Ru": 23.7, "Sn": 25.8}}, "structure": {"cell": {"a": 4.564, "b": 6.613, "c": 13.639}, "sites": [["Sc", "4g", 0, 0.2254, 0], ["Sc", "8l", 0, 0.2623, 0.3256], ["Ru", "2b", 0, 0.5, 0.5], ["Ru", "4i", 0, 0, 0.1682], ["Ru", "4j", 0.5, 0, 0.3391], ["Sn", "2c", 0.5, 0.5, 0]], "relaxed_in": "r²SCAN", "starting_structure": "a calculated one from the Alexandria database"}, "ground_state": {"method": "r²SCAN", "program": "our DFT code", "energy_above_hull_meV_per_atom": 0, "magnetic_order": "none"}, "run_times": {"this_property": ["Our DFT code, r²SCAN single point with Bader charges (12 atoms, 432 k-points): 37 s on 4 vCPUs (AMD EPYC)."]}}